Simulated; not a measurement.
{"formula": "ScIr3B4", "space_group": "P6_3/m", "property": "surface energy and work function", "of": {"face": "(0 0 0 1)", "termination": "half a plane of B, with ScIr3B3 at 0.86 Å beneath it as cut"}, "method": {"name": "r²SCAN on a slab", "program": "dft", "known_error": "In our r²SCAN tests, work functions were 0.2 eV too low on average and up to 0.7 (37 faces of 16 crystals), and five elements' mean surface energies within 21% of measurement; compounds' are untested."}, "notes": ["The surface stress is rough: in our test on one face of a metal, it went from 0.8 to 1.9 N/m with the mesh and the thickness.", "The cut leaves half of one plane on each side, and a face that ends in a whole plane can have very different values.", "The cut breaks 18.1 Ir–B (2.18 to 2.42 Å), 12.1 Ir–Ir (2.85 Å), 12.1 Sc–B (2.60 Å), 12.1 Sc–Ir (2.89 Å) and 2.0 B–B (1.73 Å) bonds per nm², besides 6.0 B–B (2.16 Å) contacts, for the two new faces together.", "The slab is bare and stoichiometric. A learned potential (PET-OMat) chose its cut and starting positions, from which r²SCAN relaxed it. A reconstruction may have been missed, and no other thickness was tried.", "The values leave out spin–orbit coupling."], "caution": "Some of these results are doubtful; see the notes after them.", "structure": {"cell": {"a": 7.58, "c": 3.457}, "sites": [["Sc", "2c", "1/3", "2/3", 0.25], ["Ir", "6h", 0.3295, 0.0766, 0.25], ["B", "2b", 0, 0, 0], ["B", "6h", 0.4516, 0.4014, 0.25]], "relaxed_in": "r²SCAN", "starting_structure": "a measured one from the Crystallography Open Database", "slab": {"atoms": 96, "thickness_A": 10.4, "surface_cell": {"a": 7.58, "b": 13.13, "gamma": 90.0}}}, "values": {"surface_energy_J_per_m2": 2.48, "work_function_eV": 4.84, "tensile_surface_stress_averaged_over_directions_N_per_m": 3.0, "outer_atoms_move_out_from_slab_middle_A": {"B": -0.47}}, "ground_state": {"method": "r²SCAN", "program": "dft", "energy_above_hull_meV_per_atom": 0, "magnetic_order": "none"}, "notes_on_the_results": {"notes": ["Relaxing forms new B–B bonds of 1.67 Å in place of severed ones.", "It moves B atoms by up to 2.1 Å, so the values are of a face that has rearranged, and may no longer end as it was cut.", "Another cut of this face gives 2.5 J/m², as the mean of its two sides."]}, "run_times": {"this_property": ["The learned potential PET-OMat, first guess at the structure, which DFT may not use (16 atoms): 9 s on 4 vCPUs (AMD EPYC).", "The learned potential PET-OMat, screening and relaxations of candidate slabs, 4 runs: from 2.0 min (at most 112 atoms, 1 face) to 5.3 min (at most 112 atoms, 11 faces) on 16 vCPUs (AMD EPYC), summing to 16 min.", "r²SCAN relaxation in a fixed cell, 5 runs (cell with vacuum): from 40 s (32 atoms, 55 k-points, 6 steps) to 3.5 min (96 atoms, 18 k-points, 8 steps) on 16 vCPUs (AMD EPYC), summing to 11 min.", "r²SCAN single point, 10 runs: from 11 s (16 atoms, 1,216 k-points) to 3.5 min (96 atoms, 40 k-points, cell with vacuum) on 16 vCPUs (AMD EPYC), summing to 12 min.", "Together these used 10 vCPU-hours.", "These runs were for 5 cuts of its faces together."]}}